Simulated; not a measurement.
{"formula": "Na2YInO4", "space_group": "P2/m", "property": "effective masses", "method": {"name": "r²SCAN without spin–orbit coupling or phonons, as the bare bands' conductivity masses, averaged over each edge's carriers at 300 K", "program": "The DFT code and BoltzTraP2 26.3.1", "known_error": "We have no test on bands as narrow as its holes', whose masses depend strongly on the functional, and whose real carriers often hop as small polarons, while in our tests the electrons' masses of 12 semiconductors were 8% off HSE06's."}, "notes": ["A carrier's mass is the harmonic mean over directions.", "The distance to the next band is the least at one k-point, among the states within 0.1 eV of the edge.", "Coordinates of k are in the reciprocal axes of the conventional cell.", "The remaining notes are on the crystal's structure and ground state.", "The gap in r²SCAN is typically 20 to 30% too narrow, by our tests."], "structure": {"cell": {"a": 5.71, "b": 3.33, "c": 5.828, "beta": 109.32}, "sites": [["Na", "1a", 0, 0, 0], ["Na", "1e", 0.5, 0.5, 0], ["Y", "1f", 0, 0.5, 0.5], ["In", "1g", 0.5, 0, 0.5], ["O", "2m", 0.2423, 0, 0.7159], ["O", "2n", 0.2696, 0.5, 0.2847]], "relaxed_in": "r²SCAN", "starting_structure": "a calculated one from the Alexandria database"}, "values": {"electron_mass_mₑ": 0.35, "electron_masses_by_direction_mₑ": {"at 3° from a": 0.32, "along b": 0.33, "at 3° from the normal to the ab plane": 0.44}, "electron_density_of_states_mass_mₑ": 0.35, "effective_density_of_conduction_states_at_300_K_per_cm3": 5.3e+18, "conduction_bottom_at": "Γ", "distance_to_the_next_conduction_band_eV": 2.57, "hole_mass_mₑ": 4.2, "hole_masses_by_direction_mₑ": {"along b": 2.9, "at 5° from a": 4.2, "at 5° from the normal to the ab plane": 7.3}, "hole_density_of_states_mass_mₑ": 12, "effective_density_of_valence_states_at_300_K_per_cm3": 1e+21, "valence_top_at": "zone-boundary point k = (0.5, 0, 0)", "distance_to_the_next_valence_band_eV": 0.0}, "ground_state": {"method": "r²SCAN", "program": "dft", "energy_above_hull_meV_per_atom": 33, "magnetic_order": "none"}, "run_times": {"this_property": ["r²SCAN single point with band energies, 2 runs (8 atoms, 100 k-points): 10 s (bands at 144 k-points) and 13 s (bands at 256 k-points) on 4 vCPUs (Intel Xeon).", "r²SCAN single point with band energies, 3 runs (8 atoms, 100 k-points): from 8 s (bands at 301 k-points) to 10 s (bands at 320 k-points) on 16 vCPUs (Intel Xeon), summing to 28 s.", "BoltzTraP2, band interpolation and Boltzmann transport (8 atoms, 6 bands, 661 irreducible k-points): 10 s on 4 vCPUs (AMD EPYC).", "Together these used 9.7 vCPU-minutes."]}}